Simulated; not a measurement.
{"formula": "Tl2CuHgCl6", "space_group": "C2/m", "property": "electric field gradients and quadrupole couplings", "method": {"name": "r²SCAN+U+rVV10 (U = 3 eV on Cu)", "program": "dft", "known_error": "These runs use the DFT code's usual PAW data, as the ground state did."}, "notes": ["The gradients are for atoms at rest. Vzz is the tensor's principal value of largest size. A coupling is the size of eQVzz/h, for the isotope's tabulated quadrupole moment Q (Stone, IAEA, INDC(NDS)-0833, 2021). A site's number counts its element's sites in the structure's order.", "Spin–orbit coupling is left out, which can move the gradients at and beside Tl and Hg. In our tests it moved some heavy elements' by next to nothing, and Bi's in Bi₂Se₃ by over half.", "We haven't compared a gradient at Tl and Hg with measurement, so the known error doesn't cover it.", "The gradients are those of the magnetic state, whose order, uneven filling of the orbitals or slight distortion can give a site a gradient or an asymmetry that the structure's symmetry forbids. Where it makes a site's atoms differ, the largest is given. An NQR line leaves out the hyperfine field of that order, which would split it.", "The remaining notes are on the crystal's structure and ground state.", "In our tests on five chlorides and bromides, the gap in r²SCAN with a U was up to 1.5 eV too narrow.", "r²SCAN+U+rVV10 can choose the wrong magnetic order, or give one to a crystal that really has none.", "Where Cu is beyond divalent, the gap and the moments can be false: r²SCAN with a U gave both to LaCuO₃, whose films are paramagnetic metals (Wang et al., arXiv:2504.07369, 2025)."], "caution": "The crystal's structure or ground state is in some doubt; see the notes after the results.", "structure": {"cell": {"a": 11.72, "b": 6.889, "c": 7.664, "beta": 121.61}, "sites": [["Tl", "4i", 0.272, 0, 0.7856], ["Cu", "2a", 0, 0, 0], ["Hg", "2d", 0, 0.5, 0.5], ["Cl", "4i", 0.2666, 0, 0.3514], ["Cl", "8j", 0.045, 0.234, 0.8326]], "relaxed_in": "r²SCAN+U+rVV10 (U = 3 eV on Cu)", "starting_structure": "a calculated one from the Alexandria database"}, "values": {"sites": {"Tl": {"Vzz_1e21_V_per_m2": -2.21, "asymmetry": 0.09}, "Cu": {"Vzz_1e21_V_per_m2": -11.6, "asymmetry": 0.02, "isotope": "63Cu", "quadrupole_coupling_size_MHz": 61.5, "highest_NQR_line_MHz": 30.7}, "Hg": {"Vzz_1e21_V_per_m2": -47.6, "asymmetry": 0.18, "Vzz_axis": "towards a neighbouring Cl", "isotope": "201Hg", "quadrupole_coupling_size_MHz": 445, "highest_NQR_line_MHz": 224}, "Cl1": {"Vzz_1e21_V_per_m2": 21.1, "asymmetry": 0.01, "isotope": "35Cl", "quadrupole_coupling_size_MHz": 41.7, "highest_NQR_line_MHz": 20.8}, "Cl2": {"Vzz_1e21_V_per_m2": 13.0, "asymmetry": 0.18, "isotope": "35Cl", "quadrupole_coupling_size_MHz": 25.7, "highest_NQR_line_MHz": 12.9}}}, "ground_state": {"method": "r²SCAN+U+rVV10", "program": "dft", "energy_above_hull_meV_per_atom": 16, "magnetic_order": "antiferromagnetic"}, "notes_on_the_results": {"notes": ["The remaining notes are on the crystal's structure and ground state.", "The electrons with a U may settle in several states, and this is the lowest that a search found in this cell."]}, "run_times": {"this_property": ["r²SCAN+U+rVV10 single point with electric field gradients (20 atoms, 90 k-points, spin-polarised): 74 s on 16 vCPUs (Intel Xeon)."]}}